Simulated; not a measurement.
{"formula": "Fe2Pd9Au", "space_group": "P4/mmm", "property": "relaxed structure and formation energy", "method": {"name": "r²SCAN", "program": "dft", "known_error": "On magnetic metals in our tests, it missed measured formation enthalpies by 0.08 eV per atom and volumes by 2% on average. Its competing phases and elements may have used any of our builds. Put on one zero, their energies agreed within 0.13 meV per atom in nine of ten, but about one magnetic run in fifty ended in another state."}, "notes": ["A learned potential took the relaxation's first steps, and DFT finished it. No distortion of lower symmetry was looked for, except any that an order of spins or orbitals brings, so the crystal may be unstable against one.", "The values with spin–orbit coupling rest on a further run, with no atom moved and the spins started along c. All the others leave it out.", "The hull is built from a list of measured and predicted phases of these elements, in the same method. Most of those were relaxed by a learned potential and then loosely by DFT, which in a few left the potential's cell as it was.", "In our tests the cohesive energies of 22 transition metals missed by 0.4 eV per atom on average, and a compound carries its elements' errors in proportion.", "The states at the Fermi level are averaged over about 0.1 eV.", "A label such as Pd1 counts that element's sites, in the structure's order.", "The formation energy is relative to ferromagnetic bcc Fe, fcc Pd (ferromagnetic in r²SCAN, unlike the real metal; the moments lower that metal by about 10 meV per Pd atom) and fcc Au.", "Our list of phases has no other structure of this formula, so none was compared.", "r²SCAN puts the magnetic metals Cr, Fe and Co too low in energy beside many of their compounds, so one that has been made can seem unstable, most of all where that element is among its competing phases. In our tests, the formation energies of CoSb, Co₂P, Zr₂Co, HfCo₂, FeGe, FeSi and Cr₃Si lay about 0.1 to 0.2 eV per atom above measured ones, but those of Pt's alloys with Cr or Fe (CrPt₃, FePt, FePt₃ and Fe₃Pt) lay about as far below.", "r²SCAN can give a metal moments that are too large, or that the real one lacks, and can choose the wrong order."], "values": {"formation_energy_eV_per_atom": -0.136, "energy_above_hull_meV_per_atom": 5, "cohesive_energy_eV_per_atom": 4.27, "band_gap_eV": 0.0, "states_at_fermi_level_per_eV_per_atom": 0.66, "unenhanced_sommerfeld_coefficient_mJ_per_K2_per_mol_of_atoms": 1.56, "density_g_per_cm3": 11.86, "volume_Å3_per_atom": 14.77, "magnetic_order": "ferromagnetic", "kind_of_order_is_decided_in_this_method": true, "net_moment_μB_per_formula_unit": 9.67, "formation_energy_with_spin_orbit_eV_per_atom": -0.137, "band_gap_with_spin_orbit_eV": 0.0, "states_at_fermi_level_with_spin_orbit_per_eV_per_atom": 0.66, "dimensions_of_bonding": 3, "is_polar": false, "nearest_neighbours_Å": {"Fe–Pd": 2.66, "Pd–Pd": 2.71, "Pd–Au": 2.76}, "neighbours": {"Fe": "12 Pd (4 at 2.66 and 8 at 2.76 Å) [cuboctahedron]", "Pd1": "4 Au at 2.76 Å and 8 Pd at 2.84 Å [cuboctahedron]", "Pd2": "8 Pd (4 at 2.71 and 4 at 2.76 Å) and 4 Fe at 2.76 Å [cuboctahedron]", "Pd3": "8 Pd at 2.71 Å and 4 Fe at 2.76 Å [cuboctahedron]", "Pd4": "2 Fe at 2.66 Å, 8 Pd (2 at 2.71, 4 at 2.76 and 2 at 2.84 Å) and 2 Au at 2.84 Å [cuboctahedron]", "Au": "12 Pd (4 at 2.76 and 8 at 2.84 Å) [cuboctahedron]"}, "shortest_distances_of_other_pairs_Å": {"Fe–Au": 3.87, "Fe–Fe": 3.89, "Au–Au": 3.9}, "lowest_mixture_of_other_formulas": [{"formula": "Fe2Pd7", "space_group": "Fmmm", "share_of_atoms": 0.5, "formation_energy_eV_per_atom": -0.157, "structure_is_by_analogy": true}, {"formula": "FePd5", "space_group": "Cmmm", "share_of_atoms": 0.333, "formation_energy_eV_per_atom": -0.135, "structure_is_from": "Alexandria"}, {"formula": "PdAu", "space_group": "I4_1/amd", "share_of_atoms": 0.167, "formation_energy_eV_per_atom": -0.111, "structure_is_from": "our own calculations"}], "energy_above_that_mixture_meV_per_atom": 5}, "structure": {"cell": {"a": 3.905, "c": 11.625}, "sites": [["Fe", "2g", 0, 0, 0.3328], ["Pd", "1c", 0.5, 0.5, 0], ["Pd", "2e", 0, 0.5, 0.5], ["Pd", "2h", 0.5, 0.5, 0.3382], ["Pd", "4i", 0, 0.5, 0.1772], ["Au", "1a", 0, 0, 0]], "relaxed_in": "r²SCAN", "before_relaxation": {"source": "a calculated one from the Alexandria database", "space_group": "P4/mmm", "cell": {"a": 3.939, "c": 11.728}, "sites": [["Fe", "2g", 0, 0, 0.3334], ["Pd", "1c", 0.5, 0.5, 0], ["Pd", "2e", 0, 0.5, 0.5], ["Pd", "2h", 0.5, 0.5, 0.3384], ["Pd", "4i", 0, 0.5, 0.177], ["Au", "1a", 0, 0, 0]]}}, "run_times": {"relaxation_and_ground_state": ["The learned potential PET-OMat, first guess at the structure, which DFT may not use (12 atoms): 13 s on 4 vCPUs (AMD EPYC).", "r²SCAN single point, 5 runs (12 atoms): from 10 s (50 k-points, spin-polarised) to 39 s (256 k-points, spin-polarised, light settings) on 4 vCPUs (AMD EPYC), summing to 1.8 min.", "r²SCAN single point, 14 runs (spin-polarised): from 14 s (12 atoms, 486 k-points) to 69 s (48 atoms, 64 k-points, light settings) on 16 vCPUs (AMD EPYC), summing to 5.8 min.", "r²SCAN relaxation, 3 runs (spin-polarised): from 15 s (12 atoms, 200 k-points, 5 steps) to 80 s (24 atoms, 324 k-points, 4 steps) on 16 vCPUs (AMD EPYC), summing to 2.0 min.", "r²SCAN single point (24 atoms, 324 k-points, spin-polarised): 5.7 min on 16 vCPUs (AMD EPYC).", "r²SCAN relaxation (24 atoms, 324 k-points, spin-polarised, 5 steps): 9.1 min on 32 vCPUs (AMD EPYC).", "r²SCAN single point with band energies (12 atoms, 648 k-points, bands at 126 k-points, spin-polarised): 36 s on 16 vCPUs (AMD EPYC).", "r²SCAN single point with density of states (12 atoms, 128 k-points, 1,024-point k-mesh for the density of states, spin-polarised): 18 s on 16 vCPUs (AMD EPYC).", "r²SCAN+SOC single point with density of states (12 atoms, 128 k-points, 1,024-point k-mesh for the density of states): 41 s on 16 vCPUs (AMD EPYC).", "Together these used 9.0 vCPU-hours."]}}